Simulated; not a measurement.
{"material": "amorphous Hf₇₅Si₁₃Ge₁₂ oxide", "nominal_atomic_percent": {"Ge": 4.0, "Hf": 25.0, "O": 66.67, "Si": 4.33}, "how_its_cells_were_made": "The learned potential PET-MAD-S 1.6 cooled 6 melts of about 100 atoms (starting temperature 4200 to 4400 K) at 93 to 97 K/ps, with its pressure corrected to DFT's, to 45% of their starting temperature, and then to 300 K in a few ps. VASP, in r²SCAN+rVV10 without spin, then relaxed each glass's atoms and volume at 0 K. Springs kept the hot anions from pairing. So fast a quench leaves more disorder than a real glass has, and the composition may really crystallise or unmix.", "cells": 6, "density": {"method": "The volume that VASP's r²SCAN+rVV10 gave after the learned potential's quench.", "known_error": "It was 4% from the measured density (root mean square) in 45 oxide glasses and dense films.", "g_per_cm3": 7.77}, "thermal_conductivity": {"method": "Calculated by the harmonic theory of Allen and Feldman, in r²SCAN+rVV10 without spin, by our plane-wave PAW DFT code. That relaxed each cell's atoms again at its volume, to 0.003 eV/Å, and found its force constants by perturbation theory, at 500 eV and Γ. They were interpolated to 4×4×4 wavevectors, with the long-ranged forces of the Born charges. A mode's diffusivity sums its couplings to the others by the heat flux, and we gave that sum's delta function a Gaussian's standard deviation of 1.2 meV, which is four spacings of the lower half of the modes. The modes have Bose–Einstein statistics, and the structure is frozen at every temperature. Anharmonicity, the long free paths of sound waves, any electrons' heat and a film's interfaces are left out.", "known_error": "It usually reads low, and it failed its check on films. For about 55 bulk oxide glasses at room temperature, it gave a median 0.8 of the measured value, and 0.65 to 1.1 for eight in ten. About a quarter of those were measured as diffusivities, which we multiplied by our own heat capacities. For 19 oxide and nitride films the median was 0.8 too, but that range was 0.5 to 1.6, and it predicted the changes between one laboratory's films no better than assuming none. In–Zn and In–Ga–Zn oxides read 0.45 to 0.75, and no oxide of Hf or Zr could be checked. Other temperatures are nearly unchecked, and the cold values can be much lower still, as Si₃N₄'s was at 100 K.", "numerical_tests": "In tests on three to fourteen oxide cells each, other k-points, a higher cutoff or HSE06 moved the value at 300 K by under 2%. Twice the atoms moved Al₂O₃'s by 2%, and SiO₂'s by −1 ± 8%. VASP's force constants, with our own sum, agreed within 3% in two cells.", "at_300_k_w_per_m_k": 0.706, "its_standard_error_over_the_cells": 0.02, "by_cell_at_300_k_w_per_m_k": {"1": 0.634, "2": 0.757, "3": 0.73, "4": 0.652, "5": 0.706, "6": 0.756}, "thermal_diffusivity_at_300_k_mm2_per_s": 0.297, "by_temperature_w_per_m_k": {"100 K": 0.354, "150 K": 0.482, "200 K": 0.58, "250 K": 0.653, "300 K": 0.706, "400 K": 0.774, "500 K": 0.812, "600 K": 0.836}}, "minimum_thermal_conductivity": {"method": "Cahill and Pohl's formula, for comparison, with the speeds of sound from Voigt's averages of VASP's r²SCAN+rVV10 elastic constants. For those a learned potential proposed how the ions follow a strain.", "known_error": "For about 75 oxides and nitrides, the value at 300 K was a median 1.0 times the measured one, and 0.7 to 1.6 for eight in ten. Such cells' Young's moduli average about a fifth under the measured ones, so the speeds are probably a tenth low.", "longitudinal_and_transverse_speeds_km_per_s": [4.67, 2.59], "at_300_k_w_per_m_k": 0.91, "at_high_temperature_w_per_m_k": 1.0}, "thermodynamics": {"method": "Our harmonic sums over the same r²SCAN+rVV10 modes of our DFT code, at constant volume.", "known_error": "They weren't checked against measurements. They leave out anharmonicity, expansion, the glass transition and the configurational entropy.", "heat_capacity_j_per_g_k": {"100 K": 0.127, "150 K": 0.189, "200 K": 0.239, "250 K": 0.277, "300 K": 0.306, "400 K": 0.344, "500 K": 0.367, "600 K": 0.381}, "vibrational_entropy_at_300_k_j_per_k_and_mole_of_atoms": 19.2, "zero_point_energy_mev_per_atom": 73.7}, "vibrations": {"method": "Our sums over the same harmonic r²SCAN+rVV10 modes and Allen–Feldman diffusivities of our DFT code, with the cells pooled. A participation ratio is 1 where all atoms share a mode's energy equally.", "known_error": "They weren't checked against measurements. In four cells of various glasses, VASP's wavenumbers agreed within about 5 cm⁻¹ (root mean square). So small a cell describes the lowest band poorly, and overstates a localised mode's participation ratio.", "columns": ["per cent of the modes", "their mean diffusivity in mm²/s", "per cent of the conductivity at 300 K", "their mean participation ratio at Γ", "per cent of the infrared intensity at Γ, by the Born charges of every cell"], "by_wavenumber_per_cm": {"0 to 100": [9.4, 0.518, 22.2, 0.22, 0.6], "100 to 200": [18.1, 0.328, 26.4, 0.3, 3.7], "200 to 300": [14.8, 0.227, 13.9, 0.34, 11.8], "300 to 400": [13.2, 0.254, 12.3, 0.33, 22.2], "400 to 500": [12.3, 0.262, 10.2, 0.29, 18.7], "500 to 600": [11.1, 0.258, 7.7, 0.27, 15.0], "600 to 700": [7.2, 0.277, 4.4, 0.23, 7.3], "700 to 800": [5.6, 0.193, 1.9, 0.16, 5.5], "800 to 900": [3.9, 0.11, 0.6, 0.08, 5.7], "900 to 1000": [2.7, 0.072, 0.2, 0.06, 4.5], "1000 to 1100": [1.5, 0.126, 0.2, 0.04, 4.7], "1100 to 1200": [0.1, 0.096, 0.0, 0.05, 0.3]}}, "dielectric_response": {"method": "Perturbation theory in r²SCAN+rVV10 by our DFT code, on a shifted 2×2×2 mesh, with the ions' part from the harmonic modes at Γ. One soft mode can dominate that part in a cell, so these are medians over every cell.", "known_error": "These weren't themselves checked against measurements. In 356 oxide cells both constants were a median 2% above those of a method in VASP, whose static constant erred by about 25% against measured oxides. That one was 1.6 to 1.8 times too high for five of nine films with much La or Zr, and only 0.4 to 0.6 of the four highest measured constants, those of Nb₂O₅, SrTa₂O₆, LaLuO₃ and a bismuth borate.", "electronic_dielectric_constant": 3.87, "static_dielectric_constant": 14.3, "mean_born_charges_e": {"Ge": 3.65, "Hf": 4.89, "O": -2.29, "Si": 3.58}}, "run_times": ["r²SCAN+rVV10 relaxation, perturbation theory with a field and Allen–Feldman sums in our DFT code, 6 runs (99 to 102 atoms): 743 to 954 s each on 16 vCPUs (AMD EPYC)."]}